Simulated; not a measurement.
{"formula": "TiFe6Sn6", "space_group": "P6/mmm", "property": "orbital make-up of the electronic states", "method": {"name": "r²SCAN, with Löwdin's projections of the states", "program": "our DFT code", "known_error": "In our tests on 61 crystals, our DFT code and VASP agreed within 0.05 eV on a centre and 1 point on a share nine times in ten, but another choice of orbitals often changes a share by 10 to 60% of itself, and typically moves a centre by 0.1 eV, or by 0.3 for an early metal's d and 0.7 for a metal's p."}, "notes": ["Our DFT code projects the states on free atoms' orbitals, made orthogonal by Löwdin's method, and our own script averages over energy, so counts and shares are approximate.", "A shell's centre is the mean energy of the middle 80% of its filled states, over all its element's atoms, and its marks are the means around their 10% and 90% points. Its count includes its share of the bonds, so a formally empty shell has one too.", "Energies are from the Fermi level, and states are counted down to −12 eV, or −17 for Ti 3d, Sn 5s and Sn 5p. A shell may have gaps between its marks, so its centre is a mean and needn't be a level. Weight in a distant band can pull a mark far out, and the centre too.", "Densities of states are of both spins, and are converged to about 5%, except beside narrow peaks and in dips. Those at the Fermi level are averaged over about 0.1 eV, so beside a steep edge they take in its tail.", "The rest of the states lies in shells that aren't named, such as most elements' outer s, or in no orbital, as between the atoms. Most metals' empty p shells aren't projected on, so their neighbours' counts and shares take in part of that weight.", "These states are calculated without spin–orbit coupling, which would split Sn 5p.", "The remaining notes are on the crystal's structure and ground state.", "r²SCAN puts the magnetic metals Cr, Fe and Co too low in energy beside many of their compounds, so one that has been made can seem unstable, most of all where that element is among its competing phases. r²SCAN puts grey tin, the reference for Sn, about 0.1 eV per atom too far below white tin, the metal (against the real difference in Mehl et al., arXiv:2010.07168). So a metal's formation energy can be about 0.1 eV too high for each Sn atom, as our fit to measured intermetallics also finds, with a wide scatter. That changes its energy above the hull only where elemental Sn is a competing phase.", "r²SCAN can give a metal moments that are too large, or that the real one lacks, and can choose the wrong order."], "caution": "Some of these results are doubtful; see the notes after them.", "values": {"filled_shells": {"Ti 3d": {"electrons_per_atom": 3.1, "centre_eV": -1.24, "lower_mark_eV": -4.7, "upper_mark_eV": -0.1}, "Fe 3d": {"electrons_per_atom": 6.8, "centre_eV": -2.82, "lower_mark_eV": -4.6, "upper_mark_eV": -0.9}, "Sn 5s": {"electrons_per_atom": 1.5, "centre_eV": -7.98, "lower_mark_eV": -10.8, "upper_mark_eV": -3.2}, "Sn 5p": {"electrons_per_atom": 3.0, "centre_eV": -3.77, "lower_mark_eV": -7.9, "upper_mark_eV": -1.0}}, "states_at_the_fermi_level_per_eV_per_atom": 0.2, "mean_states_per_eV_per_atom_in_ranges_from_the_fermi_level": {"−1.5 to 0 eV": 0.75, "−0.3 to 0 eV": 0.57, "0 to 0.3 eV": 0.12, "0 to 1.5 eV": 0.83}, "shares_at_the_fermi_level_percent": {"Fe 3d": 42, "Ti 3d": 34, "Sn 5p": 14, "Sn 5s": 4, "the rest": 5}, "states_at_the_fermi_level_per_eV_per_atom_of_its_element": {"Ti 3d": 0.87, "Fe 3d": 0.18, "Sn 5s": 0.017, "Sn 5p": 0.061}}, "structure": {"cell": {"a": 5.323, "c": 8.918}, "sites": [["Ti", "1a", 0, 0, 0], ["Fe", "6i", 0.5, 0, 0.2476], ["Sn", "2c", "1/3", "2/3", 0], ["Sn", "2d", "1/3", "2/3", 0.5], ["Sn", "2e", 0, 0, 0.3193]], "relaxed_in": "r²SCAN", "starting_structure": "a guess, made by putting other elements into a known structure and scaling its cell"}, "ground_state": {"method": "r²SCAN", "program": "our DFT code", "energy_above_hull_meV_per_atom": 76, "magnetic_order": "antiferromagnetic"}, "notes_on_the_results": {"notes": ["Averaged over about 0.1 eV, the curve that gives the ranges' means has 0.371 at its own Fermi level, so the figures at the Fermi level depend much on how the states are smeared and sampled.", "Within 1.5 eV of the Fermi level the density of states, per eV and atom and averaged over about 0.1 eV, is highest (1.59) at +1.30 eV. Within 1.5 eV of the Fermi level it is lowest (0.12) at +0.10 eV."]}, "run_times": {"this_property": ["Our DFT code, r²SCAN single point with density of states (13 atoms, 256 k-points, 1,568-point k-mesh for the density of states, spin-polarised): 73 s on 16 vCPUs (AMD EPYC)."]}}